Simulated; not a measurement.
{"formula": "Ti4Mo2Ga3C3", "space_group": "C2/c", "property": "Bader charges", "method": {"name": "r²SCAN, with Bader's analysis of the density", "program": "our DFT code", "known_error": "In our tests on over 100 crystals, our DFT code's and VASP's mean charges of an element differed by 0.01 e in the median, and by about 0.3 e at most, in perchlorates, where our DFT code's match a calculation with all the electrons."}, "notes": ["A Bader charge is not an oxidation state: in a salt it's usually smaller, and in an alloy it also counts how the atoms share the space.", "Our own script averages the atoms' charges, and gives any maximum of the density on a bond between two like atoms of a non-metal or metalloid to those atoms.", "Electrons between the atoms, as in an electride, count as an atom's unless the density has a maximum there."], "structure": {"cell": {"a": 9.111, "b": 5.277, "c": 13.636, "beta": 102.82}, "sites": [["Ti", "8f", 0.1128, 0.081, 0.09], ["Ti", "8f", 0.2191, 0.0851, 0.41], ["Mo", "8f", 0.058, 0.4149, 0.9166], ["Ga", "4e", 0, 0.8972, 0.25], ["Ga", "8f", 0.1576, 0.4263, 0.2495], ["C", "4c", 0.25, 0.25, 0], ["C", "8f", 0.0848, 0.2457, 0.5]], "relaxed_in": "r²SCAN", "starting_structure": "a calculated one from the Open Quantum Materials Database"}, "values": {"mean_charges_e": {"Ti": 1.5, "Mo": 0.79, "Ga": -0.72, "C": -1.81}, "mean_basin_volumes_Å3": {"Ti": 9.5, "Mo": 14.5, "Ga": 19.6, "C": 11.3}}, "ground_state": {"method": "r²SCAN", "program": "our DFT code", "energy_above_hull_meV_per_atom": 5, "magnetic_order": "none"}, "run_times": {"this_property": ["Our DFT code, r²SCAN single point with Bader charges (24 atoms, 300 k-points): 32 s on 16 vCPUs (AMD EPYC)."]}}